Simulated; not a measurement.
{"formula": "Fe3PdPt2", "space_group": "Imma", "property": "band gap", "method": {"name": "HSE06, without phonons or spin–orbit coupling", "program": "dft", "known_error": "In our tests HSE06 closed several narrow gaps, of up to 0.3 eV, and an optical one of 0.75 eV. A zero can also be false where the real crystal has a lower symmetry."}, "notes": ["The remaining notes are on the crystal's structure and ground state.", "r²SCAN puts the magnetic metals Cr, Fe and Co too low in energy beside many of their compounds, so one that has been made can seem unstable, most of all where that element is among its competing phases.", "r²SCAN can give a metal moments that are too large, or that the real one lacks, and can choose the wrong order."], "values": {"band_gap_eV": 0.0}, "structure": {"cell": {"a": 3.863, "b": 7.436, "c": 11.56}, "sites": [["Fe", "4a", 0, 0, 0], ["Fe", "8h", 0, 0.0012, 0.3337], ["Pd", "4e", 0, 0.25, 0.8317], ["Pt", "4e", 0, 0.25, 0.1659], ["Pt", "4e", 0, 0.25, 0.5026]], "relaxed_in": "r²SCAN", "starting_structure": "a calculated one from the Alexandria database"}, "ground_state": {"method": "r²SCAN", "program": "dft", "energy_above_hull_meV_per_atom": 5, "band_gap_eV": 0.0, "band_gap_with_spin_orbit_eV": 0.0, "magnetic_order": "ferromagnetic"}, "notes_on_the_results": {"notes": ["Neither spin has a gap at the Fermi level in HSE06."]}, "run_times": {"this_property": ["HSE06 single point with band energies (12 atoms, 128 k-points, bands at 9 k-points, spin-polarised): 3.6 min on 16 vCPUs (AMD EPYC).", "HSE06 single point (12 atoms, 128 k-points, spin-polarised): 2.3 min on 16 vCPUs (AMD EPYC).", "Together these used 95 vCPU-minutes."]}}